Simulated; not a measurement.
{"formula": "WS2", "space_group": "P6_3/mmc", "property": "a dopant's or impurity's charge states, levels and formation energy", "of": {"defect": "B on S's site"}, "series": ["Guests on S's site in WS2 (P6_3/mmc)", "B on S's site in different crystals"], "results": {"r²SCAN+rVV10": {"method": {"name": "r²SCAN+rVV10 supercell at one k-point, searched from several starting structures in PBEsol, corrected for its size, and set against HSE06's band edges", "program": "VASP 6.6.1 for the supercells and the alignment of the band edges, and our DFT code for the host's permittivities, gap in HSE06 and competing phases, with our own scripts for the search, the relaxations and the size correction", "known_error": "As it's run here, against 16 measured levels of s and p elements on a site (12 in Si or Ge), this method was 0.09 eV off on average, or 7% of the gap (34% at worst), where guessing mid-gap is 31% off. That passed our mark. It gave no value for 2 more. The tests of the method as it's run here weren't blind: the calculation, and our rules for which values count, were refined after results on those cases had been seen, though nothing was fitted to them. Formation energies were checked only for 8 interstitial 3d metals in Si, and were 0.43 eV (16%) from measured ones on average, and mostly too low.", "formation_energies": "They are VASP's, all raised by 0.02 eV, which is our DFT code's difference from it on single points at a charge of −1, each with its own elements. That is because VASP's PAW files here are lighter."}, "values": {"host_band_gap_in_HSE06_eV": 1.58, "stable_charges": [0, -1], "transition_levels": [{"charges": "0/-1", "above_valence_band_eV": 0.13, "below_conduction_band_eV": 1.45}], "formation_energy_with_fermi_level_at_valence_band_top_eV": {"+1": 3.82, "0": 3.38, "-1": 3.51}, "formation_energy_with_fermi_level_in_mid_gap_eV": 2.72, "growth_for_these_energies": {"favours_the_defect": "most", "chemical_potentials_from_elements_at_0_K_eV": {"B": -0.2, "S": -1.02}, "in_equilibrium_with": ["solid WB₂ from our own calculations"]}, "unpaired_electrons": {"0": 1, "-1": 0}}, "bader_charges": {"method": "Bader's partition of r²SCAN+rVV10's density in our DFT code, on VASP's structures and spins, in units of e. They are usually much smaller than formal charges.", "by_the_cell's_charge": {"0": {"guest": -0.41, "atom_that_it_replaces": -0.73, "nearest_neighbours": [{"element": "W", "count": 3, "mean_charge": 1.36, "in_the_perfect_crystal": 1.46}, {"element": "S", "count": 1, "mean_charge": -0.69, "in_the_perfect_crystal": -0.73}]}, "−1": {"guest": -0.44, "atom_that_it_replaces": -0.73, "nearest_neighbours": [{"element": "W", "count": 3, "mean_charge": 1.33, "in_the_perfect_crystal": 1.46}, {"element": "S", "count": 1, "mean_charge": -0.73, "in_the_perfect_crystal": -0.73}]}}}, "second_code": {"method": "Our DFT code repeated the stable states in r²SCAN+rVV10 as single points on VASP's structures and spins, with its own PAW files and its own energies of the elements. It then searched each for a lower electronic state, with the spin free and the atoms held. The structures, the band edges, any change in a larger supercell and any hydrogen-like estimate are taken from the first calculation, so those aren't checked.", "levels_above_valence_band": {"(0/−1)": {"VASP_eV": 0.13, "dft_eV": 0.12, "difference_as_percent_of_the_gap": -0.6}}, "formation_energy_from_the_elements_in_mid_gap": {"VASP_eV": 3.52, "dft_eV": 3.54, "difference_as_percent": 0.6}, "search_by_charge": {"0": "It found no state more than 0.05 eV lower.", "−1": "It found no state more than 0.05 eV lower."}}}, "HSE06": {"method": {"name": "HSE06 supercell at one k-point, with the atoms relaxed from where r²SCAN+rVV10 left them after a search in PBEsol, and corrected for its size", "program": "Our DFT code, after the semilocal runs in VASP 6.6.1, with our own scripts for the search, the relaxations and the size correction", "known_error": "As it's run here, against 18 measured levels of s and p elements on a site (13 in Si or Ge), this method was 0.08 eV off on average, or 9% of the gap (36% at worst), and mostly too high, where guessing mid-gap is 32% off. That passed our mark. The tests of the method as it's run here weren't blind: the calculation, and our rules for which values count, were refined after results on those cases had been seen, though nothing was fitted to them."}, "values": {"host_band_gap_eV": 1.59, "stable_charges": [0, -1], "transition_levels": [{"charges": "0/-1", "rests_on": "a hydrogen-like model with r²SCAN's band mass", "above_valence_band_eV": 0.09, "below_conduction_band_eV": 1.5, "kind": "shallow acceptor"}]}}, "DD-RSH-CAM": {"method": {"name": "DD-RSH-CAM supercell at one k-point, with the atoms relaxed from where r²SCAN+rVV10 left them after a search in PBEsol, and corrected for its size", "program": "Our DFT code, after the semilocal runs in VASP 6.6.1, with our own scripts for the search, the relaxations and the size correction", "known_error": "As it's run here, against 16 measured levels of s and p elements on a site (13 in Si or Ge), this method was 0.10 eV off on average, or 10% of the gap (42% at worst), and mostly too high, where guessing mid-gap is 31% off. That passed our mark. It gave no value for 2 more. The tests of the method as it's run here weren't blind: the calculation, and our rules for which values count, were refined after results on those cases had been seen, though nothing was fitted to them."}, "values": {"host_band_gap_eV": 1.62, "stable_charges": [0, -1], "transition_levels": [{"charges": "0/-1", "rests_on": "a hydrogen-like model with r²SCAN's band mass", "above_valence_band_eV": 0.09, "below_conduction_band_eV": 1.52, "kind": "shallow acceptor"}]}}}, "agreement": "The functionals r²SCAN+rVV10, HSE06 and DD-RSH-CAM agree that this defect can turn negative (an acceptor level), and that it is stable at a charge of 0 and −1. A level counts here however deep it is, and needn't dope the crystal. The one level that can be compared is (0/−1): r²SCAN+rVV10, HSE06 and DD-RSH-CAM put it 8%, 6% and 6% of the way up their gaps, and differ by 2% of the gap. In HSE06 and DD-RSH-CAM it is taken as shallow, with a hydrogen-like model's depth. These results aren't independent: the hybrids start from r²SCAN+rVV10's structures and spins, or from each other's, and try no other charge, and r²SCAN+rVV10 takes HSE06's band edges.", "formation_energy_from_the_elements_in_mid_gap": {"about": "The guest comes from its element at 0 K, and any atom that it replaces returns to its own, so no compound limits their chemical potentials. The Fermi level is in the middle of HSE06's gap, and each method has its own lowest charge there. The elements have r²SCAN's structures and magnetic orders in each method, but for weak moments and moves worth under 0.05 eV, and any change that r²SCAN found in a larger supercell is added in each. Unless it's noted otherwise, the r²SCAN and rev-vdW-DF2 values are VASP's, shifted by our DFT code's difference from it on single points in r²SCAN. The HSE06 value comes from the same code and supercells as its levels, with no dispersion forces. The rev-vdW-DF2 value comes from single points in VASP on r²SCAN's structures and spins, at each charge within 0.5 eV of the lowest in r²SCAN. HSE06's and rev-vdW-DF2's formation energies haven't been checked against measurements.", "r²SCAN+rVV10": {"program": "VASP, shifted towards our DFT code", "charge": -1, "energy_eV": 3.54}, "HSE06": {"program": "our DFT code", "charge": -1, "energy_eV": 3.34, "by_charge_with_fermi_level_at_valence_band_top_eV": {"−1": 4.13}}, "rev-vdW-DF2": {"program": "VASP, shifted towards our DFT code", "charge": -1, "energy_eV": 3.51}, "agreement": {"on_the_sign": "they agree", "spread_eV": 0.2, "spread_as_percent_of_the_mean_size": 6}}, "explaining_quantities": {"about": "These are for the first supercell, and the charges that came out stable, except those whose energy is only an estimate. Each functional relaxes from the last one's structure, and stops once it's predicted to gain under 8 meV more (16 in r²SCAN, after its first step), so distances may be a few hundredths of an Å off its own minimum, or still the last one's. One k-point can split bonds that should be equal, by as much as 6% for a soft centre in a narrow gap, and so a splitting of that size doesn't show a real distortion. A guest's move off its site may be false too. Orbitals are Kohn–Sham ones at the supercell's one k-point, which misses the band edges, and count from that functional's own valence-band top with no correction for the cell's charge, so they aren't transition levels. The nearest atoms needn't all be bonded.", "host_band_edges_on_r²SCAN+rVV10's_structure_with_the_mean_potentials_aligned": {"r²SCAN+rVV10": {"valence_band_top_eV": 0.0, "conduction_band_bottom_eV": 1.15}, "HSE06": {"valence_band_top_eV": -0.25, "conduction_band_bottom_eV": 1.33}}, "host_static_permittivity_in_r²SCAN_principal_values": [5.4, 13.3, 13.3], "r²SCAN+rVV10": {"moments_and_shares": "within VASP's atomic spheres", "nearest_atoms_of_the_replaced_atom_Å": {"W": [2.4, 2.41, 2.41]}, "by_charge": {"0": {"no_atom_moved_in_this_functional": true, "nearest_atoms_Å": {"W": [2.09, 2.14, 2.16], "S": [2.51]}, "guest_off_its_site_Å": 0.56, "largest_move_of_a_host_atom_Å": 0.07, "the_cell's_moment_μB": 1, "moment_on_the_guest_μB": 0.06, "highest_filled_orbital": {"eV": -0.3, "percent_on_the_guest": 3}, "lowest_empty_orbital": {"eV": -0.11, "percent_on_the_guest": 6}}, "-1": {"no_atom_moved_in_this_functional": true, "nearest_atoms_Å": {"W": [2.12, 2.13, 2.13], "S": [2.57]}, "guest_off_its_site_Å": 0.54, "largest_move_of_a_host_atom_Å": 0.05, "the_cell's_moment_μB": 0, "highest_filled_orbital": {"eV": 0.01, "percent_on_the_guest": 6}, "lowest_empty_orbital": {"eV": 1.49, "percent_on_the_guest": 8}}}}, "HSE06": {"moments_and_shares": "Hirshfeld's and Voronoi's, in our DFT code", "nearest_atoms_of_the_replaced_atom_Å": {"W": [2.39, 2.4, 2.4]}, "by_charge": {"-1": {"no_atom_moved_in_this_functional": true, "nearest_atoms_Å": {"W": [2.11, 2.12, 2.13], "S": [2.55]}, "guest_off_its_site_Å": 0.54, "largest_move_of_a_host_atom_Å": 0.05, "the_cell's_moment_μB": 0, "highest_filled_orbital": {"eV": -0.04, "percent_on_the_guest": 7}, "lowest_empty_orbital": {"eV": 1.95, "percent_on_the_guest": 11}}}}, "DD-RSH-CAM": {"moments_and_shares": "Hirshfeld's and Voronoi's, in our DFT code", "nearest_atoms_of_the_replaced_atom_Å": {"W": [2.39, 2.4, 2.4]}, "by_charge": {"-1": {"nearest_atoms_Å": {"W": [2.11, 2.12, 2.13], "S": [2.55]}, "guest_off_its_site_Å": 0.54, "largest_move_of_a_host_atom_Å": 0.05, "the_cell's_moment_μB": 0, "highest_filled_orbital": {"eV": -0.03, "percent_on_the_guest": 8}, "lowest_empty_orbital": {"eV": 1.98, "percent_on_the_guest": 12}}}}}, "structure": {"host": {"relaxed_in": "r²SCAN+rVV10", "relaxed_by": "our DFT code", "cell": {"a": 3.17, "c": 12.494}, "sites": [["W", "2c", "1/3", "2/3", 0.25], ["S", "4f", "1/3", "2/3", 0.6249]], "starting_structure": "a measured one from the Crystallography Open Database"}, "defect_in_r²SCAN+rVV10": {"supercell_vectors_Å": [[9.511, 0.0, 0.0], [4.756, 8.237, 0.0], [0.0, 0.0, 12.494]], "the_16_nearest_atoms_from_the_guest_by_charge_Å": {"0": [["W", -1.59, -0.91, 1.0], ["W", 1.67, -0.89, 1.0], ["W", 0.05, 1.91, 0.99], ["S", 0.03, 0.03, 2.51], ["S", -1.55, -2.7, -0.58], ["S", -3.13, 0.02, -0.58], ["S", 1.6, -2.7, -0.58], ["S", -1.55, 2.75, -0.58], ["S", 3.18, 0.03, -0.59], ["S", 1.61, 2.75, -0.59], ["W", 0.03, -3.63, 0.97], ["W", -3.14, 1.85, 0.97], ["W", 3.2, 1.85, 0.98], ["S", -1.56, -2.75, 2.55], ["S", 1.62, -2.74, 2.54], ["S", -3.17, 0.04, 2.55]], "-1": [["W", -1.6, -0.92, 1.03], ["W", 1.61, -0.93, 1.03], ["W", 0.0, 1.87, 1.03], ["S", 0.0, 0.0, 2.57], ["S", 3.14, 0.0, -0.55], ["S", 1.57, 2.72, -0.55], ["S", -1.59, 2.72, -0.55], ["S", 1.56, -2.74, -0.55], ["S", -3.16, 0.0, -0.55], ["S", -1.58, -2.73, -0.55], ["W", 0.0, -3.66, 1.01], ["W", -3.18, 1.83, 1.01], ["W", 3.18, 1.83, 1.0], ["S", -1.56, -0.91, -3.67], ["S", 3.19, 0.01, 2.57], ["S", 0.02, 1.83, -3.67]]}}}, "notes": {"on all the methods": ["Charges from +1 to −3 were calculated, in a supercell of 54 atoms whose images lie 9.5 Å apart. There, at one mean-value k-point, away from Γ, VASP relaxed 25 defect structures with PBEsol, and then, with r²SCAN+rVV10, the best at each charge that the defect held. A relaxation stops, often at its first step in the second functional, once it is predicted to gain under 4 meV more in the first or 8 meV in the second (16 after its first step), and that gain is counted. One that runs out of steps may have up to 50 meV left. The size correction (after Kumagai and Oba) uses a static permittivity of 5.4 to 13.3 by axis. That correction takes the crystal as uniform, and served for the search's comparisons of sites, structures and spins in PBEsol and r²SCAN+rVV10, and for relaxation energies. For the formation energies and levels it was then replaced, in each functional and supercell, by a like correction for a Gaussian charge in a stack of dielectric slabs, one for each layer, with 0.8 Å of vacuum between them and the same overall permittivities. That includes a dipole across the nearest gap between layers, whose size was matched to the far atoms' potentials. None of the tests against measurements used the slabs. Of the structures in PBEsol, 8 began from random distortions, at charges of 0 and −1. Where PBEsol left other forms near the best there, the lowest few were relaxed in r²SCAN+rVV10 too. That stage found no clearly lower state that is counted.", "With r²SCAN+rVV10, VASP also ran the states that are stable or nearly so in a larger supercell, of 114 atoms whose images lie 13.8 Å apart, but at a charge of 0, a carrier that was held in the first cell didn't stay localised there by our test, which can be too strict. So they all keep the first cell's energies, of which that state's is less sure than usual.", "Each layer's mean position in its plane was held, since in a supercell one defect can make whole layers slide, as it couldn't in a large crystal.", "Only the nearest neighbours are listed, so longer bonds may be left out.", "Every value leaves out spin–orbit coupling, which in r²SCAN+rVV10 narrows the host's gap by 0.05 eV (4%).", "The host was relaxed with its symmetry kept. On a coarser k-mesh that both codes took, VASP's gap with the supercell's PAW files differs from our DFT code's in HSE06 by +0.033 eV (+2.1%), and in DD-RSH-CAM by +0.042 eV (+2.6%). The conduction-band bottom is set by our DFT code's gap, so depths below it from VASP's cells would change by as much against VASP's own.", "DD-RSH-CAM's share of exact exchange comes from the electronic permittivity in r²SCAN, and wasn't made self-consistent. Fitted to the screening in the random-phase approximation on r²SCAN's bands, its inverse range is 1.40 Å⁻¹.", "The search can still miss a lower structure. In 91 settled defects of a random sample, twelve further random starting structures at each charge that they held lowered the least energy at some Fermi level by over 0.1 eV in 11, in r²SCAN's first supercell. The median of those falls was 0.4 eV (17% of the gap), and the largest 1.9 eV. Counting unstable charges too, 27 of 424 states fell by over 0.1 eV. This record's values include no such further random structures.", "These energies are the first supercell's alone, at one k-point. ", "To scale any error here, 0.1 eV is 6.3% of this crystal's gap in HSE06. The tests and other runs of ours that the methods' notes cite mostly used earlier builds of the programs."], "on r²SCAN+rVV10": ["Aligned by the mean electrostatic potential, HSE06's valence-band top lies 0.25 eV below r²SCAN+rVV10's, and its conduction-band bottom 0.19 eV above r²SCAN+rVV10's, whose gap is 1.15 eV with the supercell's settings. Unless it is said below, a deep level stays put while those edges move, so its depth changes by that edge's shift.", "Where one more hole or electron leaves the structure and the other spins much as they were, the number of such carriers that are taken to move with their band edge grows by at most one, and beyond the stable charges it doesn't fall. ", "No positive state was found to be stable in the gap (though the crossing (+1/0) lies only 0.44 eV inside the valence band).", "At a charge of −1, it has 3 W at 2.12 Å and 1 S at 2.57 Å, where S had 3 W at 2.41 Å, and lies 0.5 Å off the site. At a charge of 0, with one unpaired electron and 61% of the atoms' spin on four W, it has 3 W at 2.09 to 2.16 Å and 1 S at 2.51 Å, where S had 3 W at 2.41 Å, and lies 0.6 Å off the site.", "At a charge of +1, where it isn't stable, the last carriers may be the band's own, which only so small a cell holds near the defect.", "The chemical potentials rest on energies at 0 K in r²SCAN+rVV10, by our DFT code, of the elements, the host and any competing phases, each relaxed within its symmetry and searched for lower magnetic states in small cells. Those phases were picked from lists of known and predicted crystals by earlier calculations and learned potentials' estimates, so one may have been missed. Unmeasured cells that seem to be only the host with a little of the guest weren't counted.", "The formation energy depends only on the difference between the two chemical potentials, and other pairs may give the same."], "on HSE06": ["Our DFT code then relaxed the perfect cell and three of the defect's structures in HSE06, on the same lattice but without dispersion forces. The perfect cell's atoms moved by up to 0.01 Å, which gained 0.04 eV, and the defect's structures were given the same moves beforehand. The valence-band top and the gap of 1.59 eV are HSE06's by our DFT code for the crystal's own cell, whose atoms were relaxed likewise, but on a k-mesh and with its symmetry kept. That widened the gap by 0.01 eV.", "At each structure's end our DFT code searched for a lower electronic state, with the net spin free. The atoms were held in that search, so it can miss a state that is lower only once they have moved. For the states that count it found none more than 0.03 eV lower.", "As the Fermi level rises through the gap, the defect's charge goes from 0 to −1. (0/−1) is shallow: no deeper state of its hole was found, and a hydrogen-like model with a calculated band mass of 0.67 free-electron masses binds it by roughly 0.094 eV. No positive state was found to be stable in the gap (though the crossing (+1/−1) lies only 0.20 eV inside the valence band).", "Counting from the valence-band top, the study from r²SCAN+rVV10's energies, in HSE06's gap of 1.58 eV on r²SCAN's structure, has (0/−1) at 0.13 eV.", "At a charge of −1, it has 3 W at 2.12 Å and 1 S at 2.55 Å, where S had 3 W at 2.40 Å, and lies 0.5 Å off the site.", "The defect's own relaxation in HSE06 gained 0.00 eV at +1, 0.00 eV at 0 and 0.00 eV at −1.", "A shallow level's depth isn't the hybrid's own, since the model takes the mass and permittivity that the study in r²SCAN used."], "on DD-RSH-CAM": ["Our DFT code then relaxed the perfect cell and three of the defect's structures in DD-RSH-CAM, on the same lattice but without dispersion forces. The perfect cell's atoms moved by up to 0.01 Å, which gained 0.03 eV, and the defect's structures were given the same moves beforehand. The valence-band top and the gap of 1.62 eV are DD-RSH-CAM's by our DFT code for the crystal's own cell, whose atoms were relaxed likewise, but on a k-mesh and with its symmetry kept. That widened the gap by 0.01 eV. DD-RSH-CAM's share of exact exchange falls from 100% at short range to 9% at long range, which is the inverse of the crystal's electronic permittivity, and is half way between at 0.3 Å. Where a band edge is made of d levels whose shell isn't full, DD-RSH-CAM's gap can be far too wide: by 1 to 3 eV in the monoxides from MnO to NiO (Liu et al., 2020, J. Phys.: Condens. Matter 32, 015502). In our tests it is 0.7 eV too wide in TiO₂, whose shell is empty, and in LiCoO₂, whose cobalt has no moment, it is 6.5 eV where HSE06 gives 4.2.", "At each structure's end our DFT code searched for a lower electronic state, with the net spin free. The atoms were held in that search, so it can miss a state that is lower only once they have moved. For the states that count it found none more than 0.03 eV lower.", "As the Fermi level rises through the gap, the defect's charge goes from 0 to −1. (0/−1) is shallow: no deeper state of its hole was found, and a hydrogen-like model with a calculated band mass of 0.67 free-electron masses binds it by roughly 0.094 eV. No positive state was found to be stable in the gap (though the crossing (+1/−1) lies only 0.13 eV inside the valence band).", "Counting from the valence-band top, the study from r²SCAN+rVV10's energies, in HSE06's gap of 1.6 eV, has (0/−1) at 0.13 eV. That puts (0/−1) 1.45 eV below HSE06's conduction-band bottom.", "At a charge of −1, it has 3 W at 2.12 Å and 1 S at 2.55 Å, where S had 3 W at 2.40 Å, and lies 0.5 Å off the site.", "The defect's own relaxation in DD-RSH-CAM gained 0.01 eV at +1, 0.01 eV at 0 and 0.00 eV at −1.", "A shallow level's depth isn't the hybrid's own, since the model takes the mass and permittivity that the study in r²SCAN used."]}, "run_times": ["HSE06 single point, with a search for lower states, in our DFT code (54 atoms): 13 s on one H200.", "HSE06 relaxation, with a search for lower states, in our DFT code, 4 runs (54 atoms): 10 to 30 s each on one H200.", "HSE06 band edges of the host in our DFT code (6 atoms): 5 s on 16 vCPUs (AMD EPYC).", "HSE06 relaxation of the host's own cell in our DFT code (6 atoms): 15 s on 8 vCPUs (AMD EPYC).", "HSE06 band edges of the host in our DFT code (6 atoms): 19 s on 8 vCPUs (AMD EPYC).", "DD-RSH-CAM single point, with a search for lower states, in our DFT code (54 atoms): 27 s on one H200.", "DD-RSH-CAM relaxation, with a search for lower states, in our DFT code, 4 runs (54 atoms): 14 to 31 s each on one H200.", "DD-RSH-CAM band edges of the host in our DFT code (6 atoms): 8 s on 16 vCPUs (AMD EPYC).", "DD-RSH-CAM relaxation of the host's own cell in our DFT code (6 atoms): 13 s on 8 vCPUs (AMD EPYC).", "DD-RSH-CAM band edges of the host in our DFT code (6 atoms): 12 s on 8 vCPUs (AMD EPYC).", "HSE06 single point of a reference in our DFT code, 2 runs (12 to 32 atoms): 13 to 120 s each on 8 vCPUs (AMD EPYC, Intel Xeon).", "r²SCAN+rVV10 single point, with a search for lower states, in our DFT code, 3 runs (54 atoms): 26 to 78 s each on 8 vCPUs (AMD EPYC, Intel Xeon).", "r²SCAN+rVV10 single point of a reference in our DFT code, 2 runs (12 to 32 atoms): 3 to 5 s each on 8 vCPUs (AMD EPYC)."]}